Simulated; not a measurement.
{"formula": "GdFe2", "space_group": "Fd-3m", "property": "a calculation that gave no result", "of": "relaxed structure and ground state", "method": {"name": "vdW-DF-cx", "program": "VASP 6.6.1", "in_general": "The crystal is relaxed with density functional theory in VASP, a plane-wave PAW code, using vdW-DF-cx, a nonlocal van der Waals functional, with spin. DFT starts from a learned potential's guess (PET-MAD or PET-OMat) where that lies near the starting structure, and from the starting structure too where the guess goes far. A few collinear magnetic orders are tried wherever a moment survives, and the relaxation keeps the starting symmetry unless such an order lowers it. All this is at 0 K, for perfectly ordered crystals, without zero-point energy, spin–orbit coupling or a Hubbard U. VASP gives the energies, forces and stresses, and our own optimiser moves the atoms and the cell, with the stress corrected for the finite cutoff."}, "notes": ["Its times may leave out other runs that it had begun."], "structure": {"relaxed_in": null, "starting_structure": "a calculated one from the Materials Project", "before_relaxation": {"space_group": "Fd-3m", "origin_choice": 2, "cell": {"a": 7.38}, "sites": [["Gd", "8a", 0.125, 0.125, 0.125], ["Fe", "16d", 0.5, 0.5, 0.5]]}}, "notes_on_the_results": {"notes": ["The electrons settled in another state when the bands were calculated."]}, "run_times": {"this_calculation": ["VASP, vdW-DF-cx single point, 26 runs (spin-polarised): from 44 s (6 atoms, 4×4×4 k-mesh, light settings) to 2.1 h (12 atoms, 240 k-points) on 16 vCPUs, summing to 6.8 h.", "The learned potential PET-OMat, finite-difference Hessian to precondition DFT's relaxation, 3 runs: from 10 s (6 atoms) to 12 s (12 atoms) on 4 vCPUs (AMD EPYC), summing to 33 s.", "VASP, vdW-DF-cx relaxation, 3 runs (spin-polarised): from 7.2 min (6 atoms, 6×6×6 k-mesh, 4 steps) to 84 min (12 atoms, 108 k-points, 5 steps) on 16 vCPUs, summing to 2.3 h.", "VASP, vdW-DF-cx single point with band energies, 3 runs (6 atoms, 8×8×8 k-mesh, bands at 68 k-points, spin-polarised): 6.0 to 9.1 min each on 16 vCPUs (AMD EPYC), summing to 22 min.", "Together these used 152 vCPU-hours."]}}